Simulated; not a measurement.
{"formula": "ScPd3Al2", "space_group": "P4/mmm", "property": "relaxed structure and formation energy", "method": {"name": "r²SCAN", "program": "dft", "known_error": "On alloys and other crystals with few anions or none in our tests, it missed measured formation enthalpies by 0.05 eV per atom and volumes by 1.5% on average. Its competing phases and elements may have used any of our builds. Put on one zero, their energies agreed within 0.13 meV per atom in nine of ten, but about one magnetic run in fifty ended in another state."}, "notes": ["A learned potential took the relaxation's first steps, and DFT finished it. No distortion of lower symmetry was looked for, except any that an order of spins or orbitals brings, so the crystal may be unstable against one.", "The hull is built from a list of measured and predicted phases of these elements, in the same method. Most of those were relaxed by a learned potential and then loosely by DFT, which in a few left the potential's cell as it was.", "In our tests the cohesive energies of 22 transition metals missed by 0.4 eV per atom on average, and a compound carries its elements' errors in proportion.", "The states at the Fermi level are averaged over about 0.1 eV.", "A label such as Pd1 counts that element's sites, in the structure's order.", "The formation energy is relative to hcp Sc (ferromagnetic in r²SCAN, unlike the real metal; the moments lower that metal by about 40 meV per Sc atom), fcc Pd (ferromagnetic in r²SCAN, unlike the real metal; the moments lower that metal by about 10 meV per Pd atom) and fcc Al.", "Our list of phases has no other structure of this formula, so none was compared."], "values": {"formation_energy_eV_per_atom": -0.902, "energy_above_hull_meV_per_atom": 50, "cohesive_energy_eV_per_atom": 4.82, "band_gap_eV": 0.0, "states_at_fermi_level_per_eV_per_atom": 0.42, "unenhanced_sommerfeld_coefficient_mJ_per_K2_per_mol_of_atoms": 0.99, "density_g_per_cm3": 7.54, "volume_Å3_per_atom": 15.35, "magnetic_order": "none", "dimensions_of_bonding": 3, "is_polar": false, "nearest_neighbours_Å": {"Pd–Al": 2.6, "Sc–Pd": 2.9}, "neighbours": {"Sc": "8 Pd at 2.90 Å and 4 Sc at 3.06 Å", "Pd1": "8 Al at 2.66 Å and 6 Pd (2 at 2.98 and 4 at 3.06 Å)", "Pd2": "4 Al at 2.60 Å, 4 Sc at 2.90 Å and 5 Pd (1 at 2.98 and 4 at 3.06 Å)", "Al": "8 Pd (4 at 2.60 and 4 at 2.66 Å) and 5 Al (4 at 3.06 and 1 at 3.09 Å)"}, "shortest_distances_of_other_pairs_Å": {"Sc–Al": 3.38}, "lowest_mixture_of_other_formulas": [{"formula": "ScPd2Al", "space_group": "Fm-3m", "share_of_atoms": 0.667, "formation_energy_eV_per_atom": -0.965, "structure_is_from": "the Materials Project"}, {"formula": "PdAl", "space_group": "P2_13", "share_of_atoms": 0.333, "formation_energy_eV_per_atom": -0.926, "structure_is_from": "the Materials Project"}], "energy_above_that_mixture_meV_per_atom": 50}, "structure": {"cell": {"a": 3.06, "c": 9.84}, "sites": [["Sc", "1a", 0, 0, 0], ["Pd", "1d", 0.5, 0.5, 0.5], ["Pd", "2h", 0.5, 0.5, 0.1968], ["Al", "2g", 0, 0, 0.3431]], "relaxed_in": "r²SCAN", "before_relaxation": {"source": "a calculated one from the Alexandria database", "space_group": "P4/mmm", "cell": {"a": 3.089, "c": 9.865}, "sites": [["Sc", "1a", 0, 0, 0], ["Pd", "1d", 0.5, 0.5, 0.5], ["Pd", "2h", 0.5, 0.5, 0.1958], ["Al", "2g", 0, 0, 0.3433]]}}, "notes_on_the_results": {"notes": ["No lower state came from starting with parallel or opposed spins."]}, "run_times": {"relaxation_and_ground_state": ["The learned potential PET-MAD, first guess at the structure, which DFT may not use (6 atoms): 18 s on 4 vCPUs (AMD EPYC).", "r²SCAN single point, 12 runs: from 7 s (6 atoms, 384 k-points, light settings) to 19 s (12 atoms, 200 k-points, spin-polarised, light settings) on 4 vCPUs (AMD EPYC), summing to 2.2 min.", "r²SCAN relaxation (6 atoms, 392 k-points, 6 steps): 16 s on 4 vCPUs (AMD EPYC).", "r²SCAN relaxation (6 atoms, 972 k-points, 4 steps): 9 s on 16 vCPUs (AMD EPYC).", "r²SCAN single point with band energies (6 atoms, 486 k-points, bands at 234 k-points): 18 s on 4 vCPUs (AMD EPYC).", "Together these used 15 vCPU-minutes."]}}